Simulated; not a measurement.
{"material": "amorphous Si₅₂Sr₃₅Ca₁₃ oxide", "family": "silicate glasses and oxynitrides", "design": {"base": "Si", "second": "Sr", "second_percent": 35, "third": "Ca", "third_percent": 13, "fourth": null, "fourth_percent": 0, "nitrogen": 0}, "nominal_atomic_percent": {"Ca": 5.16, "O": 60.32, "Si": 20.63, "Sr": 13.89}, "method": "One cell of this glass, which learned potentials quenched from the melt and DFT then relaxed. One cell's values scatter about the glass's. Springs kept the hot anions from pairing. So fast a quench leaves more disorder than a real glass has, and the composition may really crystallise or unmix. VASP then calculated the cells in r²SCAN+rVV10 at one k-point, without spin. A cell counts as relaxed if no force is over 0.15 eV/Å. A learned potential proposes how the ions follow a strain or a field, and directions in which it slides are pinned. That can leave one cell's modulus a fifth too high. The moduli are Voigt's averages, an upper bound. Neighbours are counted within 1.32 times the cation's usual distance to its three nearest anions, and their means are over the cations. The mean bond length averages each kind of bond's median. The formation energy is from the elements' crystals and molecules, whose runs had their own cutoff and k-meshes, with no correction. The electrons' responses are plain r²SCAN's. The spectrum is of independent electrons on a finer mesh, with the empty bands raised by HSE06's shift. Tauc's line is fitted where α is 30,000 to 200,000 per cm, and no gap is given where it ends well below the cells' lowest transitions. The index is at 633 nm, from ε∞ in a finite field, with that spectrum's dispersion.", "check_against_measurements": {"summary": "Against measurements on dense films and bulk glasses of oxides and oxynitrides, this method's mean error, and its root-mean-square error in a change, were: density 1% low and 5% (45 cases); Young's modulus 18% low and 21% (29 cases); index 1% high and 3% (34 cases); dielectric constant κ 3% low and 37% (76 cases); Tauc gap 13% low and 23% (31 cases, and 1 with no value). Over amorphous materials of all sorts, they were 1% high and 2% for 50 bond lengths, and 1% high and 13% for 53 coordination numbers. No formation energy or thermal conductivity was compared.", "properties": {"density": {"bar": "met", "least_change_taken_as_resolved": "12%"}, "Young's modulus": {"bar": "missed, with an error in a change of 21% (23% among films), against a bar of 11% and 64% for predicting no change", "least_change_taken_as_resolved": "26%"}, "refractive index": {"bar": "missed, with an error in a change of 4.1% among films, against a bar of 3.5% and 19% for predicting no change", "least_change_taken_as_resolved": "7%"}, "dielectric constant κ": {"bar": "missed, with an error in a change of 37% (45% among films), against a bar of 15% and 90% for predicting no change", "least_change_taken_as_resolved": "57%"}, "Tauc gap": {"bar": "missed, with an error in a change of 23%, against a bar of 9% and 39% for predicting no change", "least_change_taken_as_resolved": "26%"}, "mean bond length": {"bar": "missed, with an error in a change of 2.7% among films, against a bar of 2% and 22% for predicting no change", "least_change_taken_as_resolved": "4%"}, "mean coordination number": {"bar": "missed, with an error in a change of 13% (15% among films), against a bar of 10% and 69% for predicting no change", "least_change_taken_as_resolved": "17%"}}}, "atoms_in_the_cell": {"Ca": 5, "O": 61, "Si": 21, "Sr": 14}, "density_g_per_cm3": 3.43, "youngs_modulus_gpa": 72.892, "mean_coordination": 5.25, "mean_bond_length_angstrom": 2.18, "formation_energy_ev_per_atom": -3.206, "static_dielectric_constant": 8.785, "refractive_index": 1.642, "tauc_gap_ev": 6.116, "bulk_modulus_gpa": 50.86, "shear_modulus_gpa": 28.899, "electronic_dielectric_constant": 2.652, "hse06_gap_between_levels_at_gamma_ev": 5.325, "failures": [], "structure_from_the_learned_potential": {"cubic_cell_side_angstrom": 11.36, "positions_angstrom": {"Ca": [[9.893, 1.42, 8.74], [7.783, 3.572, 2.506], [2.726, 10.918, 8.88], [10.61, 1.288, 3.664], [6.091, 0.77, 4.512]], "O": [[1.707, 10.511, 6.777], [10.847, 0.6, 6.844], [10.696, 6.841, 8.542], [0.686, 2.474, 2.417], [2.922, 3.288, 6.162], [6.453, 6.495, 10.294], [8.617, 2.609, 10.672], [3.685, 6.133, 0.23], [6.334, 10.556, 6.164], [7.616, 9.354, 10.646], [5.886, 10.527, 3.015], [7.583, 3.777, 4.838], [8.124, 2.004, 6.908], [6.726, 8.975, 8.249], [10.085, 3.027, 5.206], [9.973, 8.314, 10.88], [9.29, 9.055, 8.5], [4.485, 8.802, 6.89], [4.914, 10.861, 8.481], [6.945, 4.797, 0.92], [4.035, 0.899, 5.376], [1.837, 1.539, 7.769], [2.558, 7.273, 6.242], [8.542, 9.61, 1.647], [4.217, 3.99, 1.561], [10.752, 1.113, 10.948], [9.891, 9.396, 4.767], [7.108, 3.987, 9.001], [2.889, 8.045, 8.853], [2.446, 9.474, 10.927], [1.476, 1.306, 5.136], [5.135, 8.402, 1.757], [1.526, 4.15, 8.237], [1.087, 8.895, 4.142], [6.425, 6.185, 4.829], [3.413, 2.881, 3.745], [3.021, 0.841, 10.599], [1.704, 4.573, 1.031], [5.609, 1.721, 10.966], [3.741, 1.415, 1.576], [10.585, 7.734, 2.78], [11.042, 5.077, 2.643], [4.557, 6.263, 7.681], [5.898, 2.312, 2.79], [11.131, 6.325, 4.999], [0.49, 9.096, 9.159], [11.153, 10.538, 2.607], [8.337, 1.251, 4.451], [2.992, 6.021, 2.865], [4.967, 10.735, 0.541], [9.89, 3.717, 8.775], [8.035, 11.302, 8.83], [3.211, 10.091, 2.492], [8.789, 5.895, 3.694], [1.146, 7.186, 10.877], [8.053, 7.212, 0.897], [10.733, 3.649, 0.514], [8.823, 5.352, 10.493], [4.003, 2.983, 8.568], [8.592, 5.673, 6.386], [9.175, 1.884, 1.734]], "Si": [[3.171, 5.268, 1.467], [5.59, 9.893, 7.409], [10.965, 9.243, 3.558], [7.837, 5.431, 5.02], [3.583, 7.493, 7.443], [4.343, 0.881, 0.103], [4.739, 9.941, 2.02], [7.528, 5.938, 11.352], [2.979, 2.045, 5.085], [10.442, 6.276, 3.585], [1.727, 8.368, 10.024], [7.918, 9.746, 9.097], [4.374, 2.635, 2.429], [10.459, 8.203, 9.323], [9.892, 2.235, 0.327], [8.568, 3.943, 9.657], [8.655, 8.654, 0.404], [0.416, 3.903, 1.788], [2.606, 3.064, 7.82], [8.583, 2.539, 5.461], [1.062, 0.615, 6.618]], "Sr": [[5.014, 4.293, 10.451], [1.921, 8.015, 1.857], [6.933, 6.335, 7.927], [1.383, 0.302, 1.056], [8.76, 10.86, 6.248], [7.347, 0.303, 1.079], [4.86, 8.197, 10.758], [7.181, 8.124, 3.152], [3.904, 5.476, 5.058], [0.322, 8.255, 6.379], [6.134, 1.706, 8.446], [10.86, 4.728, 6.756], [3.133, 9.891, 4.925], [0.342, 5.108, 10.09]]}}, "structure_relaxed_by_dft": {"cubic_cell_side_angstrom": 11.316, "positions_angstrom": {"Ca": [[9.851, 1.41, 8.671], [7.79, 3.576, 2.502], [2.685, 10.874, 8.845], [10.571, 1.264, 3.645], [6.055, 0.789, 4.512]], "O": [[1.705, 10.458, 6.741], [10.775, 0.56, 6.763], [10.696, 6.837, 8.533], [0.716, 2.442, 2.418], [2.859, 3.292, 6.118], [6.451, 6.489, 10.257], [8.592, 2.587, 10.614], [3.667, 6.144, 0.195], [6.274, 10.497, 6.124], [7.582, 9.322, 10.629], [5.839, 10.508, 3.02], [7.534, 3.767, 4.837], [8.092, 1.979, 6.881], [6.714, 8.933, 8.216], [10.044, 3.023, 5.168], [9.956, 8.343, 10.884], [9.267, 9.017, 8.492], [4.485, 8.704, 6.865], [4.872, 10.783, 8.462], [6.929, 4.769, 0.924], [4.009, 0.904, 5.374], [1.777, 1.546, 7.722], [2.538, 7.206, 6.232], [8.493, 9.603, 1.69], [4.233, 4.0, 1.529], [10.708, 1.058, 10.874], [9.819, 9.297, 4.744], [7.089, 3.987, 8.951], [2.876, 8.014, 8.834], [2.472, 9.441, 10.921], [1.457, 1.292, 5.084], [5.09, 8.379, 1.762], [1.538, 4.164, 8.229], [1.077, 8.851, 4.139], [6.396, 6.191, 4.858], [3.426, 2.889, 3.723], [2.985, 0.86, 10.534], [1.718, 4.575, 1.047], [5.586, 1.738, 10.905], [3.724, 1.429, 1.552], [10.552, 7.687, 2.737], [10.96, 5.019, 2.61], [4.521, 6.179, 7.718], [5.904, 2.301, 2.756], [11.1, 6.288, 4.958], [0.511, 9.109, 9.152], [11.094, 10.486, 2.603], [8.299, 1.239, 4.415], [3.034, 6.035, 2.851], [4.94, 10.71, 0.53], [9.873, 3.7, 8.728], [7.998, 11.261, 8.79], [3.17, 10.092, 2.487], [8.74, 5.875, 3.675], [1.106, 7.184, 10.864], [8.034, 7.193, 0.924], [10.741, 3.591, 0.478], [8.812, 5.334, 10.465], [3.992, 2.936, 8.499], [8.588, 5.665, 6.373], [9.167, 1.874, 1.727]], "Si": [[3.189, 5.277, 1.448], [5.557, 9.826, 7.383], [10.908, 9.182, 3.541], [7.811, 5.419, 5.016], [3.562, 7.417, 7.442], [4.315, 0.896, 0.075], [4.698, 9.927, 2.011], [7.513, 5.923, 0.009], [2.952, 2.045, 5.047], [10.395, 6.236, 3.547], [1.737, 8.347, 10.013], [7.894, 9.707, 9.08], [4.38, 2.643, 2.396], [10.449, 8.195, 9.329], [9.869, 2.197, 0.304], [8.548, 3.932, 9.612], [8.625, 8.644, 0.447], [0.434, 3.866, 1.775], [2.582, 3.052, 7.78], [8.544, 2.523, 5.435], [1.04, 0.597, 6.563]], "Sr": [[4.98, 4.319, 10.343], [1.918, 8.004, 1.861], [6.904, 6.313, 7.889], [1.374, 0.273, 1.048], [8.696, 10.77, 6.202], [7.293, 0.344, 1.13], [4.87, 8.208, 10.707], [7.116, 8.11, 3.175], [3.883, 5.447, 5.038], [0.304, 8.206, 6.365], [6.115, 1.684, 8.419], [10.854, 4.7, 6.719], [3.136, 9.822, 4.912], [0.346, 5.1, 10.064]]}}, "run_times": ["melt and quench on the learned potential PET-MAD-S 1.6 (with VASP's single points, to correct its pressure), 6 runs (98 to 103 atoms): 4,469 to 6,428 s each on 4 vCPUs (AMD EPYC).", "r²SCAN+rVV10 relaxation in VASP, 6 runs (98 to 103 atoms): 410 to 1,297 s each on 16 vCPUs (AMD EPYC).", "r²SCAN response to a field in VASP, 4 runs (98 to 101 atoms): 1,320 to 2,485 s each on 16 vCPUs (AMD EPYC, Intel Xeon).", "r²SCAN+rVV10 force constants in VASP, 4 runs (98 to 101 atoms): 682 to 1,134 s each on 16 vCPUs (AMD EPYC).", "r²SCAN+rVV10 elastic constants in VASP, 5 runs (98 to 101 atoms): 797 to 1,957 s each on 16 vCPUs (AMD EPYC).", "HSE06 levels in VASP, 4 runs (98 to 101 atoms): 187 to 244 s each on 16 vCPUs (AMD EPYC, Intel Xeon).", "r²SCAN optical spectrum in VASP, 4 runs (98 to 101 atoms): 752 to 1,044 s each on 16 vCPUs (AMD EPYC, Intel Xeon).", "r²SCAN+rVV10 elastic constants in VASP, with no result: 1,032 s on 16 vCPUs (AMD EPYC)."]}